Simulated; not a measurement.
{"material": "amorphous Si₈₂B₁₈ oxynitride with 25% N", "nominal_atomic_percent": {"B": 6.67, "N": 15.73, "O": 47.2, "Si": 30.4}, "how_its_cells_were_made": "The learned potential PET-MAD-S 1.6 cooled 6 melts of about 98 atoms (starting temperature 4000 to 4400 K) at 110 to 120 K/ps, with its pressure corrected to DFT's, to 45% of their starting temperature, and then to 300 K in a few ps. VASP, in r²SCAN+rVV10 without spin, then relaxed each glass's atoms and volume at 0 K. Springs kept the hot anions from pairing. So fast a quench leaves more disorder than a real glass has, and the composition may really crystallise or unmix.", "cell": "Number 4 of 6. One cell's values scatter about the glass's.", "atoms_in_the_cell": {"B": 6, "N": 16, "O": 47, "Si": 31}, "structure": {"method": "A learned potential's quench, last relaxed in r²SCAN+rVV10 by our DFT code.", "cubic_cell_side_angstrom": 10.979, "positions_angstrom": {"B": [[5.31, 5.9, 5.06], [1.07, 5.2, 4.89], [6.9, 6.7, 1.78], [4.66, 3.84, 8.05], [6.2, 8.15, 7.68], [3.08, 1.27, 10.55]], "N": [[0.21, 9.26, 4.22], [8.91, 0.17, 9.37], [8.92, 10.57, 3.01], [9.95, 4.73, 1.97], [5.63, 2.8, 8.4], [1.97, 0.54, 3.03], [9.51, 7.52, 2.75], [5.97, 2.35, 4.9], [1.62, 3.02, 1.62], [8.83, 2.48, 3.59], [4.55, 9.27, 0.01], [3.37, 3.48, 7.77], [7.37, 8.97, 10.42], [6.08, 0.36, 9.6], [4.04, 2.56, 2.96], [8.45, 8.42, 4.8]], "O": [[2.62, 8.39, 4.66], [8.82, 5.37, 4.32], [3.16, 6.56, 2.8], [7.96, 6.22, 1.05], [0.95, 4.42, 3.77], [5.13, 5.15, 7.99], [1.54, 4.61, 6.01], [10.31, 0.48, 6.96], [7.1, 3.96, 2.9], [8.03, 0.34, 0.62], [1.63, 8.74, 0.32], [7.69, 4.45, 7.84], [1.1, 8.34, 6.75], [10.46, 6.94, 0.23], [1.92, 0.78, 0.18], [1.39, 5.58, 1.33], [4.56, 4.82, 4.64], [4.26, 8.85, 2.71], [0.15, 8.43, 9.15], [0.72, 6.54, 4.85], [6.25, 8.52, 6.36], [6.54, 9.59, 2.04], [6.44, 5.72, 5.81], [1.2, 2.17, 7.02], [5.02, 0.61, 7.02], [4.84, 7.12, 4.74], [5.77, 7.19, 1.22], [8.03, 1.78, 7.45], [6.76, 10.72, 5.06], [4.27, 0.27, 4.53], [6.9, 7.03, 8.07], [3.86, 4.64, 1.21], [3.15, 2.54, 5.19], [8.23, 10.05, 7.03], [1.72, 0.01, 5.68], [2.75, 8.49, 8.96], [5.44, 8.9, 8.5], [6.68, 1.2, 2.58], [3.32, 6.89, 0.06], [10.77, 0.94, 4.38], [6.95, 6.75, 3.16], [10.06, 9.48, 0.3], [3.83, 2.17, 0.29], [1.4, 10.58, 8.18], [10.63, 1.24, 1.77], [7.79, 2.6, 9.9], [3.52, 0.92, 9.3]], "Si": [[5.53, 0.72, 5.49], [5.29, 8.73, 1.46], [4.56, 3.25, 4.45], [1.38, 8.96, 8.21], [7.59, 1.01, 10.11], [8.37, 6.92, 3.94], [8.77, 4.19, 3.16], [2.3, 3.28, 6.62], [3.09, 8.42, 10.54], [3.25, 1.29, 3.83], [3.37, 3.14, 1.5], [8.71, 9.87, 10.48], [0.68, 4.39, 2.16], [0.93, 0.6, 7.01], [7.48, 10.85, 2.13], [0.14, 8.36, 10.76], [1.12, 8.07, 5.16], [0.95, 10.81, 4.27], [5.92, 9.59, 9.88], [8.89, 0.39, 7.69], [7.31, 2.97, 8.35], [9.55, 6.39, 1.44], [6.57, 5.59, 7.45], [3.74, 7.73, 3.73], [4.97, 1.22, 8.57], [7.44, 9.4, 5.78], [2.96, 5.97, 1.32], [7.08, 2.44, 3.55], [9.58, 9.03, 3.59], [1.26, 1.35, 1.59], [9.75, 1.12, 3.17]]}}, "density": {"method": "The volume that VASP's r²SCAN+rVV10 gave after the learned potential's quench.", "known_error": "It was 4% from the measured density (root mean square) in 45 oxide glasses and dense films.", "g_per_cm3": 2.4}, "thermal_conductivity": {"method": "Calculated by the harmonic theory of Allen and Feldman, in r²SCAN+rVV10 without spin, by our plane-wave PAW DFT code. That relaxed the cell's atoms again at its volume, to 0.003 eV/Å, and found its force constants by perturbation theory, at 500 eV and Γ. They were interpolated to 4×4×4 wavevectors, with the long-ranged forces of the Born charges. A mode's diffusivity sums its couplings to the others by the heat flux, and we gave that sum's delta function a Gaussian's standard deviation of 1.7 meV, which is four spacings of the lower half of the modes. The modes have Bose–Einstein statistics, and the structure is frozen at every temperature. Anharmonicity, the long free paths of sound waves, any electrons' heat and a film's interfaces are left out.", "known_error": "It usually reads low, and it failed its check on films. For about 55 bulk oxide glasses at room temperature, it gave a median 0.8 of the measured value, and 0.65 to 1.1 for eight in ten. About a quarter of those were measured as diffusivities, which we multiplied by our own heat capacities. For 19 oxide and nitride films the median was 0.8 too, but that range was 0.5 to 1.6, and it predicted the changes between one laboratory's films no better than assuming none. In–Zn and In–Ga–Zn oxides read 0.45 to 0.75, and no oxide of Hf or Zr could be checked. Other temperatures are nearly unchecked, and the cold values can be much lower still, as Si₃N₄'s was at 100 K.", "at_300_k_w_per_m_k": 0.873, "along_x_y_and_z_at_300_k_w_per_m_k": [0.892, 0.954, 0.772], "by_temperature_w_per_m_k": {"100 K": 0.39, "150 K": 0.568, "200 K": 0.698, "250 K": 0.797, "300 K": 0.873, "400 K": 0.98, "500 K": 1.05, "600 K": 1.09}}, "dielectric_response": {"method": "Perturbation theory in r²SCAN+rVV10 by our DFT code, on a shifted 2×2×2 mesh, with the ions' part from the harmonic modes at Γ. One soft mode can dominate that part in a cell.", "known_error": "These weren't themselves checked against measurements. In 356 oxide cells both constants were a median 2% above those of a method in VASP, whose static constant erred by about 25% against measured oxides. That one was 1.6 to 1.8 times too high for five of nine films with much La or Zr, and only 0.4 to 0.6 of the four highest measured constants, those of Nb₂O₅, SrTa₂O₆, LaLuO₃ and a bismuth borate.", "electronic_dielectric_constant": 2.55, "static_dielectric_constant": 4.71, "mean_born_charges_e": {"B": 2.25, "N": -2.02, "O": -1.68, "Si": 3.15}}, "run_times": ["r²SCAN+rVV10 relaxation, perturbation theory with a field and Allen–Feldman sums in our DFT code (100 atoms): 382 s on 16 vCPUs (AMD EPYC)."]}